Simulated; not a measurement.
{"step": "Ru(EtCp)* + H* → Ru* + EtCpH*", "abbreviations": {"EtCpH": "1-ethylcyclopentadiene, C7H10", "EtCp": "ethylcyclopentadienyl, C7H9"}, "face": "Ru(0001)", "about": "Part of a network of reactions for the thermal atomic layer deposition of Ru on itself. The slab was cut from the crystal at rev-vdW-DF2's lattice (a = 2.711, c = 4.276 Å), and is 6.4 Å thick, with its lowest 50% of atoms held. In rev-vdW-DF2's tests of this slab with Cl, CO and an adatom, a finer k-mesh than the energies' moved an energy of adsorption by up to 0.01 eV (0.5%), a wider cell (where the site was the same) by 0.01 eV (0.6%), and more held layers by 0.07 eV (3.3%), where the percentages are of those energies' mean size.", "method": "Plane-wave PAW DFT in our DFT code. rev-vdW-DF2 made the structures and vibrations, from starts that learned potentials proposed, and r²SCAN+rVV10, optB88-vdW and RPBE are single points on those structures. optB88-vdW is close kin to rev-vdW-DF2, so their agreement shows little, and RPBE has no dispersion, so it binds large fragments too weakly. A star marks what is adsorbed. Each fragment is alone in its cell on a clean face, where a film that grows is crowded and rough. Energies are electronic, with no zero-point energy unless they say so. The slab is Ru64, with its lowest 32 atoms held, in a cell of 1.02 nm² by 25 Å, with a dipole correction. Its k-mesh is 2×2 shifted for structures and 3×3 shifted for energies, which are extrapolated from a Gaussian smearing of 0.2 eV. Each energy had a search for lower electronic states. rev-vdW-DF2's also tested for a magnet, and the other methods have spin only where it found one. Wavenumbers are with the slab held still, so by the reduced mass the stretch of a bond to one of its atoms is too low, by up to about half where that atom is much the lighter. Reactants and products are each at their lowest found, and apart, from runs that aren't among those timed here. Atoms count as bonded within 1.22 times the sum of their covalent radii plus 0.1 Å, and hollows of different stacking aren't told apart.", "search": "The learned potential PET-MAD began 64 scans, and refined the lowest. Another learned potential climbed from 32 copies of the lowest tops. DFT tried 3 of the lowest paths, and a lower one may exist. Moves between sites and conformers are taken to be faster than the step. One calculator jumped between all these structures, which is the likely cause of any warning on its trajectory's energy.", "known_errors": ["Against 15 barriers of small molecules on Ru, Rh, Ir and NiAl, derived from measurements (three are those of functionals that match molecular beams, one of them RPBE), the mean absolute error was 0.41 eV (46% of the mean size) in rev-vdW-DF2, 0.50 (55%) in r²SCAN+rVV10, 0.35 (39%) in optB88-vdW and 0.16 (18%) in RPBE. On average rev-vdW-DF2 put the 7 from the gas 0.56 eV (77%) too low, the 5 splittings on the surface 0.29 eV (31%) too low and the 3 recombinations 0.28 eV (22%) too high. In rev-vdW-DF2, 29 differences between them of over 0.2 eV (0.87 on average) were 58% off, and 86% had the right sign. So rev-vdW-DF2 missed our pass mark (0.2 eV and 25%, with differences under 50% off and 85% right in sign). RPBE met it. Trends between faces are barely tested. No measured case had a halogen, a precursor or a large ligand, or was on Mo or a silicide.", "In all 26 whole reactions that were checked against tabulated enthalpies (of metal halides, carbonyls and RuO₄), all four methods put the way from the gaseous precursor to the film too far uphill, by a mean 1.6 to 1.9 eV a molecule (47% to 57% of the mean size). Their spread doesn't show this error, and how it's shared among the steps is unknown.", "A random 162 steps were searched again on PET-MAD alone, about three times as hard and from another seed. In rev-vdW-DF2 its top was over 0.1 eV lower (about 14% of a typical barrier) in 24, and that much higher in 11. Only 10 of the lower ones were converged saddles that lead to the products, and those were at most 0.5 eV lower.", "As a test of the program alone, VASP made r²SCAN+rVV10 single points on the same structures for 1099 steps of smaller fragments without spin. Its barriers differed from our DFT code's by a mean 0.004 eV (0.6% of their mean size), and by at most 0.03."], "outcome": "The top is a saddle that was converged on DFT's forces, with a negative curvature along its mode. DFT relaxations from its two sides gave the structures before and after it. Those could stop at 0.05 eV/Å, so either may be a shelf and no true minimum. It's the highest point of a path of several stages, not all of which DFT followed.", "top_above_the_reactants_eV": {"rev-vdW-DF2": 1.62, "r²SCAN+rVV10": 1.76, "optB88-vdW": 1.7, "RPBE": 2.36, "range": "0.74 eV, 40% of their mean size (0.14 eV without RPBE)"}, "reaction_energy_eV": {"rev-vdW-DF2": 0.73, "r²SCAN+rVV10": 0.76, "optB88-vdW": 0.8, "RPBE": 1.38, "range": "0.65 eV, 71% of their mean size (0.07 eV without RPBE)", "signs": "agree"}, "rates": {"about": "By transition-state theory, at kT/h over the highest in free energy of the top and the two sides, with no tunnelling, diffusion or count of equivalent paths. Where two fragments meet, a constant is per site, and is to be multiplied by both coverages. The adsorbate's atoms vibrate harmonically on a rigid slab, with imaginary modes and those under 50 cm⁻¹ raised to that, which understates the entropy of what is loosely bound.", "°C": [200, 300, 400], "forward": {"rev-vdW-DF2_zero_point_change_to_the_top_eV": -0.04, "rev-vdW-DF2_prefactor_over_the_top_at_300_°C_per_s": "1.9e+11", "log10_rate_constant_per_s": {"rev-vdW-DF2": [-5.5, -2.6, -0.5], "r²SCAN+rVV10": [-7.0, -3.8, -1.6], "optB88-vdW": [-6.4, -3.3, -1.2], "RPBE": [-13.4, -9.1, -6.0], "range": [7.9, 6.5, 5.5], "range_without_RPBE": [1.5, 1.2, 1.1]}}, "backward": {"rev-vdW-DF2_zero_point_change_to_the_top_eV": -0.09, "rev-vdW-DF2_prefactor_over_the_top_at_300_°C_per_s": "3.0e+12", "log10_rate_constant_per_s": {"rev-vdW-DF2": [3.8, 5.4, 6.5], "r²SCAN+rVV10": [2.7, 4.4, 5.7], "optB88-vdW": [3.7, 5.3, 6.4], "RPBE": [3.0, 4.7, 5.9], "range": [1.1, 1.0, 0.8], "range_without_RPBE": [1.1, 1.0, 0.8]}}}, "in_rev-vdW-DF2": {"apart": {"Ru(EtCp)*": "Ru to 3 Ru", "H*": "H to 3 Ru", "Ru*": "Ru to 3 Ru", "EtCpH*": "C to 1 Ru (×4); H to 1 Ru"}, "along_the_path": {"before": {"eV_against_the_top_on_the_structures_mesh": -0.01, "parting_Ru1–C10_Å": 2.08, "forming_C16–H18_Å": 1.13, "bonded": "Ru to 3 Ru; C to 1 Ru (×3); C to 2 Ru"}, "top": {"eV_against_the_top_on_the_structures_mesh": 0.0, "parting_Ru1–C10_Å": 2.13, "forming_C16–H18_Å": 1.12, "bonded": "Ru to 3 Ru; C to 1 Ru (×3); C to 2 Ru"}, "after": {"eV_against_the_top_on_the_structures_mesh": -0.71, "parting_Ru1–C10_Å": 3.83, "forming_C16–H18_Å": 1.15, "bonded": "Ru to 3 Ru; C to 1 Ru (×4); H to 1 Ru"}}, "at_the_top": {"bonds_to_the_slab_Å": {"Ru1–Ru(s)": [2.32, 2.47, 2.65], "C9–Ru(s)": [2.19], "C10–Ru(s)": [2.37], "C12–Ru(s)": [2.42, 2.46], "C14–Ru(s)": [2.14]}, "own_bonds_Å": {"C2–C6": 1.52, "C6–C9": 1.52, "Ru1–C10": 2.13, "C9–C10": 1.52, "Ru1–H11": 1.98, "C10–H11": 1.18, "C10–C12": 1.49, "C12–C14": 1.45, "C9–C16": 1.54, "C14–C16": 1.51}, "bader_charge_e": -0.45, "bader_charges_e": {"Ru1": 0.09, "C2": 0.02, "C6": 0.04, "C9": -0.12, "C10": -0.21, "C12": -0.16, "C14": -0.12, "C16": 0.03}, "work_function_eV": {"clean": 5.3, "with_it": 4.22}, "d_band_centre_of_the_bonded_atoms_when_clean_eV": -1.46, "largest_move_of_a_slab_atom_Å": 0.13, "wavenumbers_cm-1": "57 60 97 123 127 137 157 185 239 241 250 272 319 426 447 474 602 703 737 768 798 848 877 892 933 945 964 975 1025 1033 1061 1077 1113 1136 1222 1231 1256 1287 1294 1339 1379 1407 1417 1430 2203 2681 2747 2797 2840 2872 2970 3017 3024 3040", "structure_Å": "Ru1 0.00 0.00 1.90; C2 4.65 -1.40 3.22; H3 5.16 -1.52 2.24; H4 4.79 -2.34 3.77; H5 5.19 -0.59 3.74; C6 3.17 -1.05 3.04; H7 2.71 -0.98 4.05; H8 3.07 -0.04 2.59; C9 2.38 -2.06 2.22; C10 0.87 -1.91 2.26; H11 0.44 -1.40 3.23; C12 0.32 -3.29 2.10; H13 -0.70 -3.53 2.44; C14 1.39 -4.26 2.18; H15 1.16 -5.24 2.63; C16 2.63 -3.53 2.63; H17 2.74 -3.60 3.74; H18 3.59 -3.95 2.24; Ru(s) -1.60 0.35 0.05; Ru(s) -0.16 -1.96 0.13; Ru(s) 1.31 0.42 0.03; Ru(s) 2.58 -1.93 0.04; Ru(s) 1.20 -4.31 0.05"}}, "doubts": ["Some of these results are doubtful; see the notes after them."], "notes_on_the_results": {"doubts": ["On a rigid slab the saddle has no imaginary mode, so its lowest one is left out of the rates."]}, "run_times": ["a search for a fragment's poses with the learned potential PET-MAD (81 atoms): 197 s on 16 vCPUs (AMD EPYC).", "a search for a step's saddles with the learned potential PET-MAD (82 atoms): 2,943 s on 16 vCPUs (AMD EPYC).", "rev-vdW-DF2 search for a saddle and its ends in our DFT code, with the learned potential PET-MAD choosing the steps (82 atoms): 5,299 s on 16 vCPUs (AMD EPYC).", "rev-vdW-DF2 relaxation of a slab in our DFT code (64 atoms): 29 s on 16 vCPUs (AMD EPYC).", "rev-vdW-DF2 single point on a slab in our DFT code, with a search for lower electronic states, 3 runs (64 to 82 atoms): 18 to 319 s each on 16 vCPUs (AMD EPYC).", "r²SCAN+rVV10 single point on a slab in our DFT code, with a search for lower electronic states, 2 runs (64 to 82 atoms): 115 to 178 s each on 16 vCPUs (AMD EPYC).", "optB88-vdW single point on a slab in our DFT code, with a search for lower electronic states, 2 runs (64 to 82 atoms): 35 to 56 s each on 16 vCPUs (AMD EPYC).", "RPBE single point on a slab in our DFT code, with a search for lower electronic states, 2 runs (64 to 82 atoms): 31 to 50 s each on 16 vCPUs (AMD EPYC).", "searches for saddles and their ends with a learned potential, and not DFT (82 atoms): 28 s on one shared H100.", "rev-vdW-DF2 force constants of an adsorbate by finite differences in our DFT code, 3 runs (82 atoms): 448 to 548 s each on 16 vCPUs (AMD EPYC)."]}